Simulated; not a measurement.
{"formula": "SrMg3SiN4", "space_group": "I4_1/a", "property": "refractive index and optical absorption", "method": {"name": "r²SCAN by independent particles, moved to HSE06's gap, without excitons, local fields, phonons or spin–orbit coupling", "program": "dft", "known_error": "In our tests on 54 crystals with direct gaps over 1.2 eV, it missed the refractive index measured below the gap by 3% on average, while Abbe numbers were about a quarter too high, and absorption near the edge was often only half the measured."}, "notes": ["The onsets share the error of HSE06's gap. In our tests on 150 semiconductors to which it gave 1 to 4 eV, HSE06 missed the measured gap by 0.3 eV on average, and was up to about 1 eV too narrow in ionic ones.", "Coordinates of k are in the reciprocal axes of the conventional cell.", "The remaining notes are on the crystal's structure and ground state.", "The gap in r²SCAN is typically 20 to 30% too narrow, by our tests."], "structure": {"origin_choice": 2, "cell": {"a": 11.519, "c": 13.543}, "sites": [["Sr", "16f", 0.2393, 0.0113, 0.3248], ["Mg", "16f", 0.0032, 0.3898, 0.8204], ["Mg", "16f", 0.0213, 0.4104, 0.5604], ["Mg", "16f", 0.0264, 0.4044, 0.0621], ["Si", "16f", 0.0358, 0.427, 0.3064], ["N", "16f", 0.0436, 0.096, 0.4171], ["N", "16f", 0.0531, 0.0767, 0.2001], ["N", "16f", 0.0804, 0.0749, 0.6856], ["N", "16f", 0.0934, 0.086, 0.9485]], "relaxed_in": "r²SCAN", "starting_structure": "a measured one from the Crystallography Open Database"}, "values": {"refractive_index_at_long_wavelengths": 2.1, "electronic_permittivity": 4.42, "refractive_index_at_589_nm": 2.17, "refractive_index_at_589_nm_by_polarisation": {"across c": 2.19, "along c": 2.12}, "birefringence_at_long_wavelengths": 0.053, "birefringence_at_589_nm": 0.066, "abbe_number": 23, "onset_of_direct_absorption_at_1_per_μm_eV": 4.3, "onset_above_band_gap_eV": 0.54, "onset_of_direct_absorption_at_10_per_μm_eV": 4.55, "direct_absorption_at_589_nm_per_μm": 0, "efficiency_of_an_ideal_solar_cell_0.5_μm_thick_by_direct_absorption_percent": 0.0}, "ground_state": {"method": "r²SCAN", "program": "dft", "energy_above_hull_meV_per_atom": 0, "magnetic_order": "none"}, "notes_on_the_results": {"notes": ["Every transition is moved up by 0.62 eV, which makes the least direct gap 4.11 eV, as in HSE06. The band gap in HSE06 is 3.76 eV, and without phonons nothing is absorbed between the two.", "The transition across r²SCAN's least direct gap, at a point near k = (0, 0, 0.17), is forbidden or nearly so: its Kane energy 2|p|²/m is under 0.01 eV. The first transition at that point whose mean Kane energy is 1 eV or more lies 0.25 eV higher.", "Some polarisation reaches 1 per μm at 4.29 eV, and at 4.41 eV all of them do, a spread of 0.12 eV. By axis, it is first reached at 4.29 eV across c and 4.41 eV along c.", "Up to 11 eV, the mean ε₂, smoothed by 0.1 eV, has a peak of 5.3 at 7.7 eV."]}, "run_times": {"this_property": ["HSE06 single point with band energies (72 atoms, 2×2×2 k-mesh, bands at 3 k-points): 61 s on 32 vCPUs (AMD EPYC).", "r²SCAN single point with independent-particle optics, 2 runs (72 atoms, 3×3×3 k-mesh): 42 s (1 k-point for the optics, 148 empty bands) and 10 min (239 empty bands, k·p interpolation between the k-points) on 16 vCPUs (AMD EPYC).", "Together these used 3.5 vCPU-hours."]}}